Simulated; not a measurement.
{"formula": "Cu2NiBr8", "space_group": "P-1", "property": "refractive index and optical absorption", "method": {"name": "r²SCAN+U+rVV10 by independent particles, moved to HSE06's gap, without excitons, local fields, phonons or spin–orbit coupling", "program": "dft", "known_error": "We have no test on magnets, and in our tests on 54 other crystals with direct gaps over 1.2 eV, it missed the refractive index measured below the gap by 3% on average."}, "notes": ["Those differ slightly, which adds to the error of any difference between the runs, and can by itself fail a check.", "The onsets share the error of HSE06's gap. In our tests on 44 magnetic insulators of 3d metals, HSE06 missed the measured gap, mostly an edge of absorption, by 0.7 eV on average, and was usually too wide.", "The remaining notes are on the crystal's structure and ground state.", "r²SCAN binds monovalent Cu in halides too weakly against divalent Cu and the metal, by 0.3 to 0.5 eV for each Cu atom in our tests against measurement. So it makes the real CuCl, CuBr and CuI unstable, and halides with less Cu too stable.", "r²SCAN+U+rVV10 can choose the wrong magnetic order, or give one to a crystal that really has none."], "caution": "Some of these results are doubtful; see the notes after them.", "values": {"refractive_index_at_long_wavelengths": 2.5, "electronic_permittivity": 6.53, "refractive_index_at_589_nm": 2.39, "refractive_index_at_589_nm_by_polarisation": {"at 33° from c": 2.03, "at 32° from b": 1.87, "at 29° from a": 3.26}, "birefringence_at_long_wavelengths": 1.265, "birefringence_at_589_nm": 1.385, "abbe_number": null, "onset_of_direct_absorption_at_1_per_μm_eV": 1.76, "onset_above_band_gap_eV": 0.08, "onset_of_direct_absorption_at_10_per_μm_eV": 1.85, "direct_absorption_at_589_nm_per_μm": 23, "efficiency_of_an_ideal_solar_cell_0.5_μm_thick_by_direct_absorption_percent": 26.6}, "structure": {"cell": {"a": 6.289, "b": 7.111, "c": 7.179, "alpha": 82.61, "beta": 66.5, "gamma": 88.84}, "sites": [["Cu", "2i", 0.4378, 0.7747, 0.1171], ["Ni", "1a", 0, 0, 0], ["Br", "2i", 0.0405, 0.8259, 0.3175], ["Br", "2i", 0.175, 0.3111, 0.0492], ["Br", "2i", 0.3523, 0.582, 0.4541], ["Br", "2i", 0.4028, 0.8972, 0.7992]], "relaxed_in": "r²SCAN+U+rVV10 (U = 2.4 eV on Ni)", "starting_structure": "a calculated one from the Alexandria database"}, "ground_state": {"method": "r²SCAN+U+rVV10", "program": "dft", "energy_above_hull_meV_per_atom": 73, "magnetic_order": "antiferromagnetic"}, "notes_on_the_results": {"notes": ["Every transition is moved up by 1.11 eV, which makes the least direct gap 1.74 eV, as in HSE06. The band gap in HSE06 is 1.68 eV, and without phonons nothing is absorbed between the two.", "The transition across r²SCAN+U+rVV10's least direct gap is forbidden or nearly so: its Kane energy 2|p|²/m is under 0.01 eV. The first transition at that point whose mean Kane energy is 1 eV or more lies 1.75 eV higher.", "Some polarisation reaches 1 per μm at 1.74 eV, and at 1.84 eV all of them do, a spread of 0.10 eV. The first polarisation lies at 36° from c and the last at 35° from b, 79° apart.", "Up to 9 eV, the mean ε₂, smoothed by 0.1 eV, has peaks of 9.5 at 2.0 eV, 4.8 at 3.4 eV, 3.9 at 4.9 eV and 4.6 at 8.7 eV.", "Light of 589 nm lies above the direct gap, so the index there is the real part of a complex one, which we haven't tested and which can change fast with the wavelength. The mean index doesn't rise from 656 nm to 486, where it is 4.14 and 2.36, so it has no Abbe number.", "The mean indices, the absorption, its onsets and the efficiency are from n and k averaged over the three principal polarisations, whose permittivities are the eigenvalues of the complex tensor. The electronic permittivity is the mean of those eigenvalues in the static limit, and so needn't be the mean index squared. At 589 nm the three polarisations have indices of 1.88, 2.10 and 3.18, and coefficients 4πk/λ of 8.8, 41 and 18 per μm. The principal polarisations aren't all linear here, so their indices differ from those of linear ones, which give the birefringence. The onsets that are given for single polarisations are for linear ones, which needn't be these. Where the polarisations differ much, a real film or powder can be far from their mean, depending on its grains' size and orientation.", "Sunlight (AM1.5G) offers 23.0 mA/cm² above the band gap of 1.68 eV, of which a film 500 nm thick on a mirror, with no reflection at its front, absorbs 20.9 by direct transitions. With only the radiative loss of a perfect absorber with that gap, a film's efficiency would be 26.6%. That is as uncertain as the absorption near the edge.", "The shift exceeds the gap that it corrects, so the strength of the absorption near the edge is uncertain. Where that absorption is strong, the index is uncertain too, even at long wavelengths. In a magnet one shift for all transitions is crude, and those within an ion's own shell, which colour many such crystals, are missing. Local fields would lower the index and the absorption most for light polarised perpendicular to its layers. In our tests on four layered semiconductors, that index less the one within the layers was 0.2 to 0.6 too high, so a large birefringence may be half the real one, and a small one many times too small or of the wrong sign.", "The remaining notes are on the crystal's structure and ground state.", "The crystal's relaxation began in space group C2/m with 11 atoms in the primitive cell, and didn't keep that symmetry.", "The crystal has moments on Cu, which has no U, and in our tests on such compounds the gap in r²SCAN+U+rVV10 was typically a third of HSE06's."]}, "run_times": {"this_property": ["HSE06 single point with band energies (22 atoms, 18 k-points, bands at 11 k-points, spin-polarised): 2.5 min on 32 vCPUs (Intel Xeon).", "PBEsol+U single point (22 atoms, 4 k-points, spin-polarised): 14 s on 4 vCPUs (Intel Xeon).", "PBEsol+U single point (22 atoms, 4 k-points, spin-polarised): 10 s on 16 vCPUs (Intel Xeon).", "PBEsol+U search for the lowest filling of the orbitals (22 atoms, 4 k-points, spin-polarised, light settings): 27 s on 4 vCPUs (Intel Xeon).", "HSE06 single point with band energies (22 atoms, 18 k-points, bands at 11 k-points, spin-polarised): 8.6 min on 32 vCPUs (Intel Xeon).", "r²SCAN+U+rVV10 single point with independent-particle optics, 2 runs (22 atoms, 84 k-points, spin-polarised): 3.4 min (1 k-point for the optics, 44 empty bands) and 69 min (115 empty bands, k·p interpolation between the k-points) on 16 vCPUs (Intel Xeon).", "Together these used 25 vCPU-hours."]}}